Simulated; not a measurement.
{"formula": "La2Pa2O7", "space_group": "Fd-3m", "property": "magnetic ground state among collinear orders", "method": {"name": "r²SCAN", "program": "dft", "known_error": "On compounds of Ce, Yb and the actinides in our tests, it told rightly whether a magnet has a net moment or is an antiferromagnet in 29 of 41, and gave moments to 30 of 43 that have no magnetic order. Its competing phases and elements may have used any of our builds. Put on one zero, their energies agreed within 0.13 meV per atom in nine of ten, but about one magnetic run in fifty ended in another state."}, "notes": ["The values leave out spin–orbit coupling.", "Few compounds of Pa have been made, so a missing competing phase is likelier than usual.", "The ground state's two gaps alone don't show whether spin–orbit coupling has inverted the bands.", "Where empty 5f levels set the gap, that in r²SCAN can be far narrower than a hybrid functional's, and we haven't tested it against measurement.", "With spin–orbit coupling a gap in r²SCAN is usually too narrow, unless the bands are inverted, so it needn't be nearer the real one than the gap without."], "structure": {"origin_choice": 2, "cell": {"a": 11.115}, "sites": [["La", "16c", 0, 0, 0], ["Pa", "16d", 0.5, 0.5, 0.5], ["O", "8a", 0.125, 0.125, 0.125], ["O", "48f", 0.4001, 0.125, 0.125]], "relaxed_in": "r²SCAN", "starting_structure": "a calculated one from the Alexandria database"}, "values": {"magnetic_order": "none", "kind_of_order_is_decided_in_this_method": true, "net_moment_μB_per_formula_unit": 0.0}, "ground_state": {"method": "r²SCAN", "program": "dft", "energy_above_hull_meV_per_atom": 0}, "notes_on_the_results": {"notes": ["No moments survive from a start with parallel spins."]}}